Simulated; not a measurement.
{"formula": "La3RhO6", "space_group": "R-3", "property": "dielectric response", "method": {"name": "r²SCAN perturbation theory, at 0 K", "program": "dft", "known_error": "In our tests against measurements, in r²SCAN, electronic permittivities over 5, in transition metals' compounds, were typically 16% too high (12 crystals), and static ones under 20 in those compounds were 13% off (10, mostly measured at room temperature)."}, "notes": ["The indices and the reflectance, at normal incidence, hold well below the gap and above the vibrations, and the polarisability is by Clausius and Mossotti's relation. A single permittivity is a mean over directions, and the single index and the reflectance follow from the mean electronic permittivity. The principal indices are listed lowest first, and the birefringence is their spread.", "Tensors have x along a and y in the plane of a and b, and a Born tensor is that of the atom at its site's listed position, with a row for each direction of the field. An element's sites are numbered in the structure's order.", "The listed frequencies are harmonic, at Γ and transverse, with each degenerate set given once. Stability away from Γ wasn't calculated.", "The remaining notes are on the crystal's structure and ground state.", "In our tests on compounds of Rh, Ir, Pd, Pt or Au with oxygen or a halogen, the gap in r²SCAN was typically 30 to 50% narrower than HSE06's, which may itself be too wide."], "caution": "Some of these results are doubtful; see the notes after them.", "values": {"static_permittivity": 17.0, "electronic_permittivity": 5.1, "ionic_permittivity": 11.9, "refractive_index": 2.26, "principal_refractive_indices": [2.171, 2.301, 2.301], "birefringence": 0.13, "reflectance_below_the_gap": 0.149, "electronic_polarisability_Å3_per_formula_unit": 21.4, "static_permittivity_tensor": [[16.7, 0, 0], [0, 16.7, 0], [0, 0, 17.5]], "electronic_permittivity_tensor": [[5.3, 0, 0], [0, 5.3, 0], [0, 0, 4.71]], "born_charges_e": [{"site": "La", "mean": 4.25, "tensor": [[4.0, -0.12, -0.2], [-0.18, 4.57, 0.3], [-0.36, 0.29, 4.19]]}, {"site": "Rh1", "mean": 1.47, "tensor": [[1.87, 0, 0], [0, 1.87, 0], [0, 0, 0.66]]}, {"site": "Rh2", "mean": 2.55, "tensor": [[3.17, 0.02, 0], [-0.02, 3.17, 0], [0, 0, 1.31]]}, {"site": "O1", "mean": -2.4, "tensor": [[-2.41, 0.2, -0.34], [0.24, -2.96, 0.67], [-0.35, 0.53, -1.84]]}, {"site": "O2", "mean": -2.52, "tensor": [[-2.16, 0.24, -0.18], [0.26, -2.72, 0.58], [-0.04, 0.53, -2.68]]}], "infrared_active_frequencies_cm-1": [89, 94, 131, 137, 173, 181, 192, 199, 271, 275, 291, 322, 339, 349, 403, 425, 431, 444, 476, 511], "permittivity_that_each_adds": [0.25, 0.05, 1.11, 0.25, 1.26, 1.83, 0.2, 1.62, 0.01, 0.51, 0.26, 0.04, 1.98, 0.82, 0.22, 0.0, 1.01, 0.11, 0.24, 0.1], "other_optical_frequencies_cm-1": [91, 113, 116, 147, 181, 188, 226, 259, 281, 305, 309, 346, 352, 436, 473, 531, 539, 543], "highest_polar_longitudinal_frequency_cm-1": 576}, "structure": {"cell": {"a": 10.173, "c": 10.376}, "sites": [["La", "18f", 0.0477, 0.2686, 0.1805], ["Rh", "3a", 0, 0, 0], ["Rh", "3b", 0, 0, 0.5], ["O", "18f", 0.0308, 0.194, 0.904], ["O", "18f", 0.0394, 0.1989, 0.3992]], "relaxed_in": "r²SCAN", "starting_structure": "a calculated one from the Alexandria database"}, "ground_state": {"method": "r²SCAN", "program": "dft", "energy_above_hull_meV_per_atom": 61, "magnetic_order": "none"}, "notes_on_the_results": {"notes": ["The k-mesh may be coarse for the vibrations. It wasn't refined further, since a small error in their forces would change the static permittivity by under 4%.", "Of the 11.9 that the ions add to the mean permittivity, 1.98 comes from the vibration at 339 cm⁻¹ (kinetic energy 74% O and 24% Rh), 1.83 from that at 181 cm⁻¹ (55% Rh, 23% O and 21% La) and 1.62 from that at 199 cm⁻¹ (43% La, 40% Rh and 17% O). The lowest vibration that adds 0.1 or more is at 89 cm⁻¹ (82% La), and adds 0.25. The polar vibrations' mean frequency, weighted by what each adds and taken over inverse squares, is 198 cm⁻¹.", "The lowest optical vibration's kinetic energy is 82% La, and the highest one's 99% O.", "The structure's symmetry forbids piezoelectricity."]}, "run_times": {"this_property": ["r²SCAN DFPT Γ-point phonons, permittivity and Born charges with their ground state (20 atoms, 54 k-points, further k-points of its own for the field's response): 58 s on 16 vCPUs (Intel Xeon)."]}}